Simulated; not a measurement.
{"formula": "SrEuMgWO6", "space_group": "F-43m", "property": "band gap", "method": {"name": "HSE06, without phonons or spin–orbit coupling", "program": "our DFT code", "known_error": "In our tests on three rock-salt chalcogenides of divalent europium, HSE06's gap was 1 to 1.5 eV narrower than the measured one, and we have no test on its other compounds."}, "notes": ["The least direct gap is taken within one spin.", "With divalent europium this gap depends on the code: VASP's is usually about 0.3 eV narrower than our DFT code's.", "HSE06 with spin–orbit coupling isn't set up here for magnets.", "Spin–orbit coupling, which is left out, may change this gap.", "The remaining notes are on the crystal's structure and ground state.", "r²SCAN can make the volume of a compound of divalent Eu 5% too small.", "r²SCAN puts europium's filled 4f states too high, so the real gap may be much wider than r²SCAN's.", "The ground state's two gaps alone don't show whether spin–orbit coupling has inverted the bands.", "r²SCAN can choose the wrong magnetic order, or give one to a crystal that really has none."], "values": {"band_gap_eV": 1.63, "gap_type": "between opposite spins", "valence_top_at": "Γ", "conduction_bottom_at": "X", "least_direct_gap_eV": 1.69, "least_direct_gap_at": "Γ", "band_gap_with_spin_orbit_eV": null}, "structure": {"cell": {"a": 7.896}, "sites": [["Sr", "4a", 0, 0, 0], ["Eu", "4b", 0.5, 0.5, 0.5], ["Mg", "4c", 0.25, 0.25, 0.25], ["W", "4d", 0.75, 0.75, 0.75], ["O", "24g", 0.5072, 0.25, 0.25]], "relaxed_in": "r²SCAN", "starting_structure": "a calculated one from the Materials Project"}, "ground_state": {"method": "r²SCAN", "program": "our DFT code", "energy_above_hull_meV_per_atom": 16, "band_gap_eV": 0.39, "band_gap_with_spin_orbit_eV": 0.11, "magnetic_order": "ferromagnetic"}, "notes_on_the_results": {"notes": ["The valence top is in the majority spin, and the conduction bottom in the other."]}, "run_times": {"this_property": ["Our DFT code, HSE06 single point with band energies (10 atoms, 4×4×4 k-mesh, bands at 1 k-point, spin-polarised): 32 s on 16 vCPUs (Intel Xeon)."]}}